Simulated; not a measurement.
{"formula": "Ge3AsTe6", "space_group": "P2_1/m", "property": "orbital make-up of the electronic states", "method": {"name": "r²SCAN+rVV10, with Löwdin's projections of the states", "program": "our DFT code", "known_error": "In our tests on 61 crystals, our DFT code and VASP agreed within 0.05 eV on a centre and 1 point on a share nine times in ten, but another choice of orbitals often changes a share by 10 to 60% of itself, and typically moves a centre by 0.1 eV, or by 0.3 for an early metal's d and 0.7 for a metal's p."}, "notes": ["Our DFT code projects the states on free atoms' orbitals, made orthogonal by Löwdin's method, and our own script averages over energy, so counts and shares are approximate.", "A shell's centre is the mean energy of the middle 80% of its filled states, over all its element's atoms, and its marks are the means around their 10% and 90% points. Its count includes its share of the bonds, so a formally empty shell has one too.", "Energies are from the Fermi level, and states are counted down to −17 eV. A shell may have gaps between its marks, so its centre is a mean and needn't be a level. Weight in a distant band can pull a mark far out, and the centre too.", "Densities of states are of both spins, and are converged to about 5%, except beside narrow peaks and in dips. Those at the Fermi level are averaged over about 0.1 eV, so beside a steep edge they take in its tail.", "The rest of the states lies in shells that aren't named, such as most elements' outer s, or in no orbital, as between the atoms.", "These states are calculated without spin–orbit coupling, which would split Te 5p."], "structure": {"cell": {"a": 12.673, "b": 4.062, "c": 12.809, "beta": 118.83}, "sites": [["Ge", "2e", 0.0041, 0.25, 0.3409], ["Ge", "2e", 0.3544, 0.25, 0.9299], ["Ge", "2e", 0.7908, 0.25, 0.7671], ["As", "2e", 0.3751, 0.25, 0.5337], ["Te", "2e", 0.0022, 0.25, 0.131], ["Te", "2e", 0.149, 0.25, 0.689], ["Te", "2e", 0.3912, 0.25, 0.3354], ["Te", "2e", 0.5564, 0.25, 0.159], ["Te", "2e", 0.749, 0.25, 0.9707], ["Te", "2e", 0.7886, 0.25, 0.5287]], "relaxed_in": "r²SCAN+rVV10", "starting_structure": "a calculated one from the Alexandria database"}, "values": {"filled_shells": {"Ge 4s": {"electrons_per_atom": 1.8, "centre_eV": -7.76, "lower_mark_eV": -12.1, "upper_mark_eV": -1.5}, "Ge 4p": {"electrons_per_atom": 2.3, "centre_eV": -4.08, "lower_mark_eV": null, "upper_mark_eV": -1.4}, "As 4s": {"electrons_per_atom": 1.9, "centre_eV": -10.96, "lower_mark_eV": -13.9, "upper_mark_eV": -4.6}, "As 4p": {"electrons_per_atom": 3.2, "centre_eV": -3.75, "lower_mark_eV": -8.7, "upper_mark_eV": -1.2}, "Te 5s": {"electrons_per_atom": 1.8, "centre_eV": -11.29, "lower_mark_eV": -13.1, "upper_mark_eV": -6.3}, "Te 5p": {"electrons_per_atom": 4.0, "centre_eV": -2.93, "lower_mark_eV": -6.7, "upper_mark_eV": -0.8}}, "states_at_the_fermi_level_per_eV_per_atom": 0.29, "mean_states_per_eV_per_atom_in_ranges_from_the_fermi_level": {"−1.5 to 0 eV": 0.53, "−0.3 to 0 eV": 0.34, "0 to 0.3 eV": 0.31, "0 to 1.5 eV": 0.32}, "shares_at_the_fermi_level_percent": {"Te 5p": 68, "Ge 4s": 14, "Ge 4p": 9, "As 4p": 4, "Te 5s": 2, "As 4s": 1, "the rest": 3}, "states_at_the_fermi_level_per_eV_per_atom_of_its_element": {"Ge 4s": 0.13, "Ge 4p": 0.087, "As 4s": 0.016, "As 4p": 0.11, "Te 5s": 0.012, "Te 5p": 0.32}}, "ground_state": {"method": "r²SCAN+rVV10", "program": "our DFT code", "energy_above_hull_meV_per_atom": 81, "magnetic_order": "none"}, "notes_on_the_results": {"notes": ["Part of Ge 4p lies far down, among the s bands, which pull its lower mark down to −11.2 eV, so that isn't given as a value.", "Within 1.5 eV of the Fermi level the density of states, per eV and atom and averaged over about 0.1 eV, is highest (0.71) at −1.20 eV. Within 1.5 eV of the Fermi level it is lowest (0.17) at +1.05 eV.", "The remaining notes are on the crystal's structure and ground state.", "Another structure of this formula, one from our own calculations in space group R3, lies 69 meV per atom below the crystal."]}, "run_times": {"this_property": ["Our DFT code, r²SCAN+rVV10 single point with density of states (20 atoms, 144 k-points, 576-point k-mesh for the density of states): 2.1 min on 16 vCPUs (AMD EPYC)."]}}